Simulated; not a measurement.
{"formula": "SrCaMgBi2", "space_group": "Cmc2_1", "property": "piezoelectric response", "method": {"name": "r²SCAN+rVV10, from the Berry phases and stresses of strained cells, the Born charges and the vibrations at Γ, at 0 K, with the response to a field in r²SCAN", "program": "dft", "known_error": "In our tests of r²SCAN on three crystals like wurtzite, d₃₃ was 2 to 20% from the measured one, and a soft crystal's coefficients, or those whose electrons' and atoms' parts largely cancel, can be much further off."}, "notes": ["The coefficients are the independent ones of one domain, in Voigt's notation, with x along a and y in the plane of a and b. e is for a held strain, and d for a free crystal. Both change sign in the inverted crystal.", "The remaining notes are on the crystal's structure and ground state.", "The ground state's two gaps alone don't show whether spin–orbit coupling has inverted the bands.", "Without spin–orbit coupling, the gap in r²SCAN+rVV10 of a compound of Pb, Bi or Po can be far wider than the real one, as it is in PbTe and Bi₂Te₃.", "With spin–orbit coupling a gap in r²SCAN+rVV10 is usually too narrow, unless the bands are inverted, so it needn't be nearer the real one than the gap without."], "caution": "Some of these results are doubtful; see the notes after them.", "values": {"largest_longitudinal_e_C_per_m2": 0.35, "largest_longitudinal_d_pC_per_N": 9.3, "largest_shear_d_pC_per_N": 18.0, "size_of_hydrostatic_d_pC_per_N": 1.5, "largest_longitudinal_g_mV_m_per_N": 47.5, "largest_thickness_coupling_k2_percent": 1.4, "largest_shear_thickness_coupling_k2_percent": 3.6, "largest_clamped_film_e31f_C_per_m2": 0.59, "largest_harvesting_figure_GPa": 1.9, "e_C_per_m2": {"e15": 0.08, "e24": 0.18, "e31": -0.13, "e32": 0.48, "e33": -0.35}, "d_pC_per_N": {"d15": 2.9, "d24": 10.5, "d31": -3.2, "d32": 11.1, "d33": -9.3}, "elastic_constants_GPa": {"C11": 82.6, "C12": 30.3, "C13": 21.7, "C22": 64.8, "C23": 14.6, "C33": 47.9, "C44": 17.6, "C55": 28.0, "C66": 36.1}}, "structure": {"cell": {"a": 4.798, "b": 18.331, "c": 7.412}, "sites": [["Sr", "4a", 0, 0.1978, 0], ["Ca", "4a", 0, 0.02, 0.2968], ["Mg", "4a", 0, 0.4035, 0.1245], ["Bi", "4a", 0, 0.1715, 0.5179], ["Bi", "4a", 0, 0.4371, 0.517]], "relaxed_in": "r²SCAN+rVV10", "starting_structure": "a guess, made by putting other elements into another crystal's structure, and relaxing or resizing it with learned potentials"}, "ground_state": {"method": "r²SCAN+rVV10", "program": "dft", "energy_above_hull_meV_per_atom": 0, "magnetic_order": "none"}, "notes_on_the_results": {"notes": ["The longitudinal e is largest in size along c, at −0.35 C/m². Of that, −0.09 comes from the electrons with the atoms held, and −0.26 from the atoms' shifts, to which the vibration at 60 cm⁻¹ (73% Bi and 22% Sr, by kinetic energy) gives −0.52.", "A plate's most nearly longitudinal thickness vibration has a coupling k² of up to 1.4%, with the plate's normal along c. Along it, the static permittivity with the cell held is 21.1, and the stiffness against stretching is 48 GPa. A shear thickness vibration's k² is up to 3.6%, with the normal along (x, y, z) = (0.00, 0.51, 0.86). Its motion is along (x, y, z) = (0.00, 0.82, −0.57), with an e of 0.36 C/m² in size and a stiffness at zero field of 19.9 GPa. The static permittivity along that normal is 20.1.", "In a film that its substrate holds in the plane, the transverse coefficient e₃₁,f, which is the charge on its faces for a stretch in the plane, is up to 0.59 C/m² in size, with the film's normal along c. With that normal, e₃₁,f is +0.59 C/m² for a stretch along (x, y, z) = (0.00, 1.00, 0.00), against +0.03 for one across that. Of the +0.59, +0.04 comes from the electrons with the atoms held, and +0.55 from the atoms' shifts, to which the vibration at 60 cm⁻¹ (73% Bi and 22% Sr, by kinetic energy) gives +0.28. The harvesting figure e₃₁,f²/ε is up to 1.9 GPa, with the normal along c, where the film's relative permittivity is 21.4.", "In size, the largest longitudinal d is 9.3 pC/N, along c. The largest voltage coefficient g of a plate with electrodes on its faces, which is d over the free crystal's permittivity, both along its normal, is 47.5 mV m/N, along c. The largest shear coefficient of any cut is 18.0 pC/N in size, with the field along (x, y, z) = (0.00, 0.53, 0.85), and the shear in a plane that contains the field. The hydrostatic coefficient, which is the polarisation that an equal pressure on all sides gives, is 1.5 pC/N in size. For a field along the polar axis, in whichever sense gives the larger result, the least of the three principal strain coefficients is −9.3 pC/N.", "Spin–orbit coupling more than halves the gap in r²SCAN+rVV10, so these values, which leave it out, may be far off."]}, "run_times": {"this_property": ["r²SCAN+rVV10 finite-difference Γ-point phonons with their ground state (10 atoms, 80 k-points): 98 s on 16 vCPUs (AMD EPYC).", "r²SCAN DFPT permittivity and Born charges with their ground state (10 atoms, 80 k-points, 630-point k-mesh for the density and further k-points of its own for the field's response): 2.7 min on 16 vCPUs (AMD EPYC).", "r²SCAN+rVV10 single point with Berry-phase polarisation, 7 runs (10 atoms, 600 k-points): 24 to 53 s each on 16 vCPUs (AMD EPYC), summing to 4.5 min.", "Together these used 2.4 vCPU-hours."]}}